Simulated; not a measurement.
{"formula": "ScTi2Mn9", "space_group": "R-3m", "property": "magnetocrystalline anisotropy and orbital moments", "method": {"name": "r²SCAN with spin–orbit coupling, in the projected form, by second variation, summed by tetrahedra, without the spins' canting", "program": "dft", "known_error": "On 20 ferromagnetic metals in our tests, given their measured structures and orders, it had the measured easy direction for 16 and the anisotropy constant within a factor of two for 10, but another order can reverse its sign. r²SCAN has no unique form for spins that can tilt. On 60 random magnets with small cells, in the DFT code but with smearing, older PAW data and coarser k-meshes, the spin–orbit part in its multicollinear form, which we trust less, differed from the projected form's by a median of 21%, and had the other sign for 6."}, "notes": ["The anisotropy is for 0 K, and includes the dipolar energy. We haven't tested the orbital moments against measurements.", "The remaining notes are on the crystal's structure and ground state.", "r²SCAN can give a metal moments that are too large, or that the real one lacks, and can choose the wrong order.", "r²SCAN's large moments on Mn made several metals' volumes over 5% too large in our tests."], "caution": "The crystal's structure or ground state is in some doubt; see the notes after the results.", "values": {"anisotropy_constant_MJ_per_m3": -1.37, "anisotropy_energy_meV_per_magnetic_atom": -0.17, "easy_plane_at_right_angles_to": "c", "direction_is_clear_of_the_k_point_error": true, "field_that_turns_it_out_of_the_plane_T": 8.1, "spin_magnetisation_T": 0.43, "orbital_moments_μB": {"spins along c": {"Sc": -0.007, "Ti": -0.011, "Mn1": 0.016, "Mn2": 0.016, "Mn3": 0.007}, "spins along a": {"Sc": -0.005, "Ti": -0.017, "Mn1": 0.012, "Mn2": 0.011, "Mn3": 0.005}}}, "structure": {"cell": {"a": 5.146, "c": 23.602}, "sites": [["Sc", "3a", 0, 0, 0], ["Ti", "6c", 0, 0, 0.1443], ["Mn", "3b", 0, 0, 0.5], ["Mn", "6c", 0, 0, 0.3336], ["Mn", "18h", 0.1643, 0.8357, 0.2452]], "relaxed_in": "r²SCAN", "starting_structure": "a calculated one from the Alexandria database"}, "ground_state": {"method": "r²SCAN", "program": "dft", "energy_above_hull_meV_per_atom": null, "magnetic_order": "ferrimagnetic", "kind_of_order_is_decided_in_this_method": false}, "notes_on_the_results": {"notes": ["In the calculated order, spins are opposed in all of the Mn1–Mn3 pairs at 2.39 Å and in none of the Mn3–Mn3 pairs at 2.54 Å. An element's sites are numbered as they come in the structure. The real crystal's pattern can be another.", "Spin–orbit coupling is added to the collinear state by second variation. In r²SCAN the spin moments within atomic spheres are Sc −0.15, Ti −1.06, Mn1 −2.47, Mn2 −3.35, Mn3 3.06 μB. The magnetic atoms are taken to be those of Mn1, Mn2 and Mn3.", "The spins lie in the plane at right angles to c. Along c they cost 0.171 meV per magnetic atom more, so K = −1.37 MJ/m³, to within about 0.01 from the k-points and how they are summed.", "In meV per magnetic atom, the energy along a less that along c is made of −0.028 from spin–orbit coupling in second variation with smearing, +0.003 from removing the smearing and −0.146 from the dipolar fields between the atoms (without a sample's shape). Half the change in each element's spin–orbit energy is Sc −0.002, Ti −0.006, Mn −0.020. That splits what two elements cause together equally between them, and would add up to the first part if second order were exact.", "Orbital moments are means over a site's atoms, projected on orthogonalised (Löwdin) atomic orbitals, in second variation, and positive where parallel to the atom's spin.", "As a magnet it has no easy axis, and so no magnetic hardness.", "The dipolar part is summed over the spin density of the run without spin–orbit coupling. It leaves out each atom's field on itself, taking an atom to be all the points that lie nearest to it. With touching spheres as the atoms, it would be −0.147 meV per magnetic atom, in place of −0.146.", "In its projected form, r²SCAN sees the spin density only along the direction that is being tested, so a tilt of the spins away from that direction has no exchange field. Symmetry lets the spins cant when they lie along some of these directions. The projected form leaves out the energy of that canting, which can exceed the whole anisotropy, and reverse its sign.", "The finest k-mesh has 1,568 points. The directions' energies are summed on it by tetrahedra, which have no smearing but converge more slowly with the k-mesh. The density, the spin and orbital moments and the elements' shares have a Gaussian smearing of 0.1 eV. The PAW data and the cutoff, of 528 eV, are the defaults of the DFT code.", "The remaining notes are on the crystal's structure and ground state.", "The magnetic order is undecided, since the lowest states are too close to rank with confidence.", "The energy above the hull isn't given."]}, "run_times": {"this_property": ["r²SCAN single point (12 atoms, 196 k-points, spin-polarised): 27 s on 4 vCPUs (Intel Xeon).", "NumPy and SciPy, dipolar sum over the spin density: 8 s on 4 vCPUs (Intel Xeon).", "r²SCAN single point with force-theorem magnetic anisotropy, continued from the converged state (12 atoms, 196 k-points, 1,568-point k-mesh for the non-self-consistent bands, spin-polarised): 3.6 min on 4 vCPUs (Intel Xeon).", "Together these used 17 vCPU-minutes."]}}